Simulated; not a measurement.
{"formula": "PuNCl", "space_group": "R-3m", "property": "Bader charges", "method": {"name": "r²SCAN+rVV10, with Bader's analysis of the density", "program": "our DFT code", "known_error": "In our tests on over 100 crystals, our DFT code's and VASP's mean charges of an element differed by 0.01 e in the median, and by about 0.3 e at most, in perchlorates, where our DFT code's match a calculation with all the electrons."}, "notes": ["A Bader charge is not an oxidation state: in a salt it's usually smaller, and in an alloy it also counts how the atoms share the space.", "Our own script averages the atoms' charges, and gives any maximum of the density on a bond between two like atoms of a non-metal or metalloid to those atoms.", "The remaining notes are on the crystal's structure and ground state.", "A partly filled 5f shell has several states in r²SCAN, and a calculation can end in one that is up to 0.1 eV per atom above the lowest, with another gap and another ranking of the magnetic orders.", "r²SCAN puts the filled 5f levels of plutonium too high and the empty ones too low, so the real gap may be much wider than r²SCAN's, as it was by 1.5 to 2 eV in our tests of three dioxides.", "r²SCAN+rVV10 can choose the wrong magnetic order, or give one to a crystal that really has none."], "caution": "The crystal's structure or ground state is in some doubt; see the notes after the results.", "values": {"mean_charges_e": {"Pu": 2.12, "N": -1.46, "Cl": -0.67}, "mean_basin_volumes_Å3": {"Pu": 17.2, "N": 13.0, "Cl": 28.9}}, "structure": {"cell": {"a": 3.83, "c": 27.939}, "sites": [["Pu", "6c", 0, 0, 0.1164], ["N", "6c", 0, 0, 0.1967], ["Cl", "6c", 0, 0, 0.3849]], "relaxed_in": "r²SCAN+rVV10", "starting_structure": "a calculated one from the Alexandria database"}, "ground_state": {"method": "r²SCAN+rVV10", "program": "our DFT code", "energy_above_hull_meV_per_atom": null, "magnetic_order": "ferromagnetic", "kind_of_order_is_decided_in_this_method": false}, "notes_on_the_results": {"notes": ["The remaining notes are on the crystal's structure and ground state.", "The ground state's moments on plutonium are the spins alone, without the orbital moments that spin–orbit coupling brings. The real moments on plutonium, and their order, may be quite different, or they may vanish.", "The magnetic order is undecided, since the lowest states are too close to rank with confidence.", "An order of the f orbitals strains the crystal by up to 0.7% and shifts atoms by up to 0.04 Å, which is averaged out in the structure that is given.", "The f electrons can settle in several states here, and a plain start needn't reach the lowest. So after a first relaxation and search of the magnetic orders, our DFT code searched for it, on coarse settings and with no symmetry imposed. The r²SCAN+rVV10 structure and order were then found again, starting from that search's orbitals, which may have less symmetry than the structure that is given. A lower state may still exist, as in a larger cell. The crystal isn't compared with competing phases, since their orbitals weren't searched in that way. Even so, it lies at least about 8 meV per atom above another structure of this formula, one built by analogy with a form of UNCl. The ground state wasn't run with spin–orbit coupling, since such a run can't be started from chosen orbitals here."]}, "run_times": {"this_property": ["Our DFT code, r²SCAN+rVV10 single point with Bader charges (6 atoms, 360 k-points, spin-polarised): 5.5 min on 4 vCPUs (Intel Xeon)."]}}